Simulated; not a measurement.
{"formula": "MnIr", "space_group": "P4/mmm", "property": "relaxed structure and formation energy", "method": {"name": "r²SCAN", "program": "dft", "known_error": "On magnetic metals in our tests, it missed measured formation enthalpies by 0.08 eV per atom and volumes by 2% on average."}, "notes": ["A learned potential took the relaxation's first steps, and DFT finished it. No distortion of lower symmetry was looked for, except any that an order of spins or orbitals brings, so the crystal may be unstable against one.", "The values with spin–orbit coupling rest on a further run, with no atom moved and the spins started along c. All the others leave it out.", "The hull is built from a list of measured and predicted phases of these elements, in the same method. Most of those were relaxed by a learned potential and then loosely by DFT, which in a few left the potential's cell as it was.", "In our tests the cohesive energies of 22 transition metals missed by 0.4 eV per atom on average, and a compound carries its elements' errors in proportion.", "The states at the Fermi level are averaged over about 0.1 eV.", "The formation energy is relative to antiferromagnetic δ-Mn (lower in r²SCAN than its usual form) and fcc Ir.", "r²SCAN can give a metal moments that are too large, or that the real one lacks, and can choose the wrong order.", "r²SCAN's large moments on Mn made several metals' volumes over 5% too large in our tests."], "structure": {"cell": {"a": 2.739, "c": 3.613}, "sites": [["Mn", "1a", 0, 0, 0], ["Ir", "1d", 0.5, 0.5, 0.5]], "relaxed_in": "r²SCAN", "before_relaxation": {"source": "a measured one from the Crystallography Open Database", "space_group": "P4/mmm", "cell": {"a": 2.726, "c": 3.643}, "sites": [["Mn", "1a", 0, 0, 0], ["Ir", "1d", 0.5, 0.5, 0.5]]}}, "values": {"formation_energy_eV_per_atom": -0.471, "energy_above_hull_meV_per_atom": 0, "cohesive_energy_eV_per_atom": 5.65, "band_gap_eV": 0.0, "states_at_fermi_level_per_eV_per_atom": 0.47, "unenhanced_sommerfeld_coefficient_mJ_per_K2_per_mol_of_atoms": 1.1, "density_g_per_cm3": 15.14, "volume_Å3_per_atom": 13.55, "magnetic_order": "antiferromagnetic", "kind_of_order_is_decided_in_this_method": true, "net_moment_μB_per_formula_unit": 0.0, "formation_energy_with_spin_orbit_eV_per_atom": -0.471, "band_gap_with_spin_orbit_eV": 0.0, "states_at_fermi_level_with_spin_orbit_per_eV_per_atom": 0.46, "dimensions_of_bonding": 3, "is_polar": false, "nearest_neighbours_Å": {"Mn–Ir": 2.65}, "neighbours": {"Mn": "8 Ir at 2.65 Å and 4 Mn at 2.74 Å [cuboctahedron]", "Ir": "8 Mn at 2.65 Å and 4 Ir at 2.74 Å [cuboctahedron]"}, "lowest_mixture_of_other_formulas": [{"formula": "Mn2Ir", "space_group": "Cmcm", "share_of_atoms": 0.6, "formation_energy_eV_per_atom": -0.408, "structure_is_from": "Alexandria"}, {"formula": "MnIr3", "space_group": "I4/mmm", "share_of_atoms": 0.4, "formation_energy_eV_per_atom": -0.237, "structure_is_by_analogy": true}], "energy_above_that_mixture_meV_per_atom": -132}, "measured": ["Measured at an unlisted temperature: a = 2.726 Å and c = 3.643 Å (Acta Chemica Scandinavica 19, 107, 1965; COD 1537920). The relaxed volume is 0.1% larger.", "The measured magnetic order is antiferromagnetic, with collinear moments (quoted by Yan et al., Nature Communications, 2024).", "The measured Néel temperature is about 1145 K (quoted by Yan et al., Nature Communications, 2024).", "A real order can be non-collinear, or repeat over a longer distance than any of the few arrangements that are calculated.", "Measured: volume 13.53 Å³/atom (diffraction)."], "notes_on_the_results": {"notes": ["Another structure of this formula, one from the Materials Project in space group Pm-3m, lies 92 meV per atom above the crystal."]}, "run_times": {"relaxation_and_ground_state": ["r²SCAN single point, 23 runs (spin-polarised): from 3 s (2 atoms, 360 k-points) to 18 s (4 atoms, 1,280 k-points, light settings) on 4 vCPUs (AMD EPYC), summing to 3.8 min.", "r²SCAN single point (8 atoms, 800 k-points, spin-polarised, light settings): 32 s on 16 vCPUs (AMD EPYC).", "r²SCAN relaxation, 4 runs (spin-polarised): from 11 s (4 atoms, 686 k-points, 3 steps) to 1.8 min (2 atoms, 3,380 k-points, 11 steps) on 4 vCPUs (AMD EPYC), summing to 2.8 min.", "r²SCAN relaxation, 6 runs (spin-polarised): from 23 s (4 atoms, 3,744 k-points, 5 steps) to 70 s (8 atoms, 375 k-points, 6 steps) on 16 vCPUs, summing to 4.3 min.", "r²SCAN single point with band energies (4 atoms, 3,744 k-points, bands at 354 k-points, spin-polarised): 11 s on 16 vCPUs (AMD EPYC).", "r²SCAN single point with density of states (4 atoms, 2,662 k-points, spin-polarised): 15 s on 4 vCPUs (AMD EPYC).", "r²SCAN+SOC single point with density of states (4 atoms, 2,662 k-points): 80 s on 16 vCPUs (AMD EPYC).", "Together these used 2.1 vCPU-hours."]}}